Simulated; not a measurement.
{"formula": "La2Cu4ZnSi3", "space_group": "P-4m2", "property": "Bader charges", "method": {"name": "r²SCAN, with Bader's analysis of the density", "program": "our DFT code", "known_error": "In our tests on over 100 crystals, our DFT code's and VASP's mean charges of an element differed by 0.01 e in the median, and by about 0.3 e at most, in perchlorates, where our DFT code's match a calculation with all the electrons."}, "notes": ["Sites are numbered by element in the order of the structure's list, and are given only where an element's atoms differ by 0.05 e or more.", "A Bader charge is not an oxidation state: in a salt it's usually smaller, and in an alloy it also counts how the atoms share the space.", "Our own script averages the atoms' charges, and gives any maximum of the density on a bond between two like atoms of a non-metal or metalloid to those atoms.", "Electrons between the atoms, as in an electride, count as an atom's unless the density has a maximum there."], "structure": {"cell": {"a": 4.168, "c": 9.927}, "sites": [["La", "2g", 0, 0.5, 0.2433], ["Cu", "1a", 0, 0, 0], ["Cu", "1b", 0.5, 0.5, 0], ["Cu", "2g", 0, 0.5, 0.6298], ["Zn", "1c", 0.5, 0.5, 0.5], ["Si", "1d", 0, 0, 0.5], ["Si", "2g", 0, 0.5, 0.872]], "relaxed_in": "r²SCAN", "starting_structure": "a calculated one from the Alexandria database"}, "values": {"mean_charges_e": {"La": 1.52, "Cu": -0.41, "Zn": 0.0, "Si": -0.46}, "charges_of_unlike_sites_e": {"Cu1": -0.32, "Cu2": -0.3, "Cu3": -0.52, "Si1": -0.39, "Si2": -0.5}, "mean_basin_volumes_Å3": {"La": 20.8, "Cu": 15.1, "Zn": 15.1, "Si": 18.5}}, "ground_state": {"method": "r²SCAN", "program": "our DFT code", "energy_above_hull_meV_per_atom": 16, "magnetic_order": "none"}, "run_times": {"this_property": ["Our DFT code, r²SCAN single point with Bader charges (10 atoms, 576 k-points): 61 s on 4 vCPUs (AMD EPYC)."]}}